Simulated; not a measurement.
{"material": "amorphous Zn₅₇Si₂₂Sn₂₁ oxide", "family": "amorphous oxide semiconductors", "design": {"base": "Zn", "second": "Sn", "second_percent": 21, "third": "Si", "third_percent": 22, "fourth": null, "fourth_percent": 0}, "nominal_atomic_percent": {"O": 58.85, "Si": 9.05, "Sn": 8.64, "Zn": 23.46}, "method": "One cell of this glass, which learned potentials quenched from the melt and DFT then relaxed. One cell's values scatter about the glass's. Springs kept the hot anions from pairing. So fast a quench leaves more disorder than a real glass has, and the composition may really crystallise or unmix. VASP then calculated the cells in r²SCAN+rVV10 at one k-point, without spin. A cell counts as relaxed if no force is over 0.15 eV/Å. A learned potential proposes how the ions follow a strain or a field, and directions in which it slides are pinned. That can leave one cell's modulus a fifth too high. The moduli are Voigt's averages, an upper bound. Neighbours are counted within 1.32 times the cation's usual distance to its three nearest anions, and their means are over the cations. The mean bond length averages each kind of bond's median. The formation energy is from the elements' crystals and molecules, whose runs had their own cutoff and k-meshes, with no correction. The electrons' responses are plain r²SCAN's. The spectrum is of independent electrons on a finer mesh, with the empty bands raised by HSE06's shift. Tauc's line is fitted where α is 30,000 to 200,000 per cm, and no gap is given where it ends well below the cells' lowest transitions. The index is at 633 nm, from ε∞ in a finite field, with that spectrum's dispersion.", "check_against_measurements": {"summary": "Against measurements on dense films and bulk glasses of oxides and oxynitrides, this method's mean error, and its root-mean-square error in a change, were: density 1% low and 5% (45 cases); Young's modulus 18% low and 21% (29 cases); index 1% high and 3% (34 cases); dielectric constant κ 3% low and 37% (76 cases); Tauc gap 13% low and 23% (31 cases, and 1 with no value). Over amorphous materials of all sorts, they were 1% high and 2% for 50 bond lengths, and 1% high and 13% for 53 coordination numbers. No formation energy or thermal conductivity was compared.", "properties": {"density": {"bar": "met", "least_change_taken_as_resolved": "12%"}, "Young's modulus": {"bar": "missed, with an error in a change of 21% (23% among films), against a bar of 11% and 64% for predicting no change", "least_change_taken_as_resolved": "26%"}, "refractive index": {"bar": "missed, with an error in a change of 4.1% among films, against a bar of 3.5% and 19% for predicting no change", "least_change_taken_as_resolved": "7%"}, "dielectric constant κ": {"bar": "missed, with an error in a change of 37% (45% among films), against a bar of 15% and 90% for predicting no change", "least_change_taken_as_resolved": "57%"}, "mean bond length": {"bar": "missed, with an error in a change of 2.7% among films, against a bar of 2% and 22% for predicting no change", "least_change_taken_as_resolved": "4%"}, "mean coordination number": {"bar": "missed, with an error in a change of 13% (15% among films), against a bar of 10% and 69% for predicting no change", "least_change_taken_as_resolved": "17%"}}}, "atoms_in_the_cell": {"O": 59, "Si": 9, "Sn": 9, "Zn": 23}, "density_g_per_cm3": 5.15, "youngs_modulus_gpa": 94.993, "mean_coordination": 4.512, "mean_bond_length_angstrom": 1.936, "formation_energy_ev_per_atom": -1.996, "bulk_modulus_gpa": 102.142, "shear_modulus_gpa": 35.314, "failures": [], "structure_from_the_learned_potential": {"cubic_cell_side_angstrom": 10.708, "positions_angstrom": {"O": [[1.924, 3.437, 7.84], [9.127, 8.627, 0.912], [9.343, 2.362, 3.919], [5.869, 10.594, 7.338], [10.48, 5.658, 5.173], [9.515, 5.311, 1.24], [6.885, 6.731, 2.178], [5.319, 6.673, 10.119], [3.629, 9.728, 9.763], [8.199, 0.352, 0.899], [5.016, 4.361, 8.02], [5.16, 4.56, 2.218], [2.939, 1.152, 6.628], [1.862, 9.005, 2.164], [7.748, 9.467, 2.928], [10.212, 10.298, 2.671], [4.52, 0.165, 4.611], [4.497, 8.514, 1.721], [5.079, 1.377, 0.919], [9.938, 3.893, 9.326], [7.576, 2.263, 9.587], [10.633, 0.77, 6.659], [7.674, 3.122, 1.744], [1.516, 0.795, 1.594], [1.283, 5.741, 10.365], [8.774, 7.153, 9.37], [1.661, 0.157, 4.168], [6.618, 8.103, 7.699], [3.454, 2.586, 2.893], [8.81, 7.696, 5.254], [7.885, 0.365, 5.602], [2.843, 6.871, 8.493], [7.903, 4.505, 4.009], [0.8, 8.125, 5.499], [3.819, 8.958, 6.44], [9.937, 3.573, 6.537], [7.351, 2.67, 6.671], [6.349, 9.719, 9.78], [1.603, 1.874, 9.962], [0.63, 8.087, 9.456], [4.484, 1.517, 8.875], [4.558, 2.849, 5.591], [2.721, 6.513, 2.154], [1.789, 10.141, 7.909], [7.774, 5.394, 7.426], [6.018, 8.719, 4.766], [10.381, 7.25, 3.111], [3.404, 4.037, 0.006], [6.681, 2.109, 3.803], [0.05, 10.527, 10.328], [10.211, 2.278, 0.901], [2.709, 5.545, 5.839], [8.456, 9.999, 8.36], [1.241, 4.259, 2.194], [7.25, 4.772, 10.064], [3.521, 8.313, 4.07], [5.707, 6.003, 5.275], [0.516, 5.979, 7.788], [1.467, 3.0, 4.898]], "Si": [[4.504, 9.278, 4.976], [0.551, 1.222, 0.336], [1.331, 6.66, 9.038], [10.335, 7.234, 4.742], [8.836, 9.936, 1.858], [3.147, 8.046, 2.509], [7.931, 3.018, 3.344], [6.869, 9.621, 8.174], [1.139, 10.37, 2.708]], "Sn": [[1.069, 4.478, 6.294], [3.055, 1.722, 4.69], [6.911, 3.722, 8.297], [9.513, 8.936, 9.686], [9.135, 1.815, 6.015], [6.602, 0.862, 10.551], [3.841, 10.492, 7.885], [3.17, 4.445, 1.984], [8.876, 3.701, 0.261]], "Zn": [[0.959, 9.97, 6.07], [2.596, 7.37, 6.397], [5.355, 2.425, 2.5], [3.979, 5.45, 9.348], [9.465, 5.567, 8.509], [1.766, 9.608, 9.778], [0.314, 3.105, 3.316], [4.49, 4.773, 5.93], [3.602, 2.056, 10.502], [6.122, 5.538, 0.796], [8.774, 6.888, 2.003], [8.668, 4.872, 5.731], [3.829, 2.797, 7.532], [1.193, 3.878, 9.683], [8.037, 9.426, 4.833], [6.14, 8.421, 2.749], [0.593, 6.013, 1.637], [6.915, 7.185, 6.044], [1.27, 1.483, 7.836], [6.266, 5.503, 3.585], [6.954, 6.698, 9.045], [4.783, 8.456, 10.49], [6.113, 1.389, 5.594]]}}, "structure_relaxed_by_dft": {"cubic_cell_side_angstrom": 10.672, "positions_angstrom": {"O": [[1.947, 3.451, 7.839], [9.076, 8.61, 0.905], [9.32, 2.326, 3.918], [5.844, 10.568, 7.272], [10.455, 5.628, 5.141], [9.471, 5.295, 1.239], [6.86, 6.722, 2.167], [5.287, 6.639, 10.086], [3.614, 9.729, 9.771], [8.13, 0.36, 0.806], [4.994, 4.355, 7.993], [5.14, 4.537, 2.2], [2.955, 1.168, 6.655], [1.832, 8.968, 2.164], [7.682, 9.508, 2.894], [10.157, 10.294, 2.633], [4.494, 0.159, 4.605], [4.462, 8.495, 1.715], [5.051, 1.345, 0.945], [9.947, 3.877, 9.311], [7.565, 2.263, 9.518], [10.603, 0.768, 6.682], [7.641, 3.086, 1.73], [1.531, 0.797, 1.594], [1.291, 5.769, 10.347], [8.734, 7.143, 9.316], [1.633, 0.15, 4.176], [6.57, 8.068, 7.642], [3.436, 2.573, 2.896], [8.779, 7.66, 5.223], [7.883, 0.335, 5.61], [2.844, 6.878, 8.462], [7.89, 4.476, 3.979], [0.798, 8.094, 5.49], [3.825, 8.912, 6.443], [9.908, 3.558, 6.541], [7.329, 2.66, 6.632], [6.321, 9.67, 9.706], [1.606, 1.851, 9.92], [0.61, 8.085, 9.394], [4.574, 1.498, 8.903], [4.547, 2.836, 5.577], [2.708, 6.48, 2.169], [1.797, 10.081, 7.885], [7.756, 5.387, 7.381], [6.007, 8.682, 4.742], [10.362, 7.244, 3.088], [3.351, 4.003, 10.671], [6.664, 2.075, 3.806], [0.036, 10.5, 10.301], [10.182, 2.277, 0.93], [2.694, 5.531, 5.797], [8.434, 9.963, 8.284], [1.228, 4.226, 2.163], [7.23, 4.755, 10.024], [3.496, 8.276, 4.076], [5.695, 5.969, 5.249], [0.523, 5.963, 7.756], [1.458, 2.977, 4.894]], "Si": [[4.493, 9.233, 4.974], [0.55, 1.223, 0.345], [1.328, 6.665, 9.003], [10.306, 7.203, 4.719], [8.771, 9.95, 1.811], [3.121, 8.017, 2.514], [7.912, 2.98, 3.329], [6.848, 9.584, 8.104], [1.121, 10.339, 2.705]], "Sn": [[1.07, 4.456, 6.28], [3.044, 1.711, 4.694], [6.889, 3.722, 8.247], [9.461, 8.923, 9.646], [9.108, 1.799, 6.015], [6.506, 0.883, 10.424], [3.838, 10.444, 7.876], [3.154, 4.422, 1.986], [8.85, 3.683, 0.261]], "Zn": [[0.939, 9.927, 6.071], [2.568, 7.351, 6.378], [5.342, 2.412, 2.506], [3.943, 5.426, 9.314], [9.437, 5.548, 8.49], [1.754, 9.586, 9.77], [0.317, 3.066, 3.29], [4.463, 4.756, 5.893], [3.574, 2.011, 10.505], [6.119, 5.519, 0.794], [8.745, 6.886, 1.989], [8.648, 4.84, 5.693], [3.845, 2.784, 7.542], [1.24, 3.887, 9.691], [8.012, 9.387, 4.787], [6.112, 8.411, 2.725], [0.592, 6.006, 1.64], [6.924, 7.131, 6.013], [1.271, 1.492, 7.84], [6.253, 5.474, 3.559], [6.916, 6.68, 9.012], [4.755, 8.415, 10.449], [6.094, 1.347, 5.584]]}}, "run_times": ["melt and quench on the learned potential PET-MAD-S 1.6 (with VASP's single points, to correct its pressure), 6 runs (97 to 102 atoms): 2,771 to 5,416 s each on 16 vCPUs (AMD EPYC).", "r²SCAN+rVV10 relaxation in VASP, 6 runs (97 to 102 atoms): 642 to 2,411 s each on 16 vCPUs (AMD EPYC, Intel Xeon).", "r²SCAN response to a field in VASP, 4 runs (97 to 102 atoms): 1,086 to 2,602 s each on 16 vCPUs (AMD EPYC, Intel Xeon).", "r²SCAN+rVV10 force constants in VASP, 4 runs (97 to 102 atoms): 1,178 to 3,825 s each on 16 vCPUs (AMD EPYC, Intel Xeon).", "r²SCAN+rVV10 elastic constants in VASP, 6 runs (97 to 102 atoms): 1,936 to 3,059 s each on 16 vCPUs (AMD EPYC, Intel Xeon).", "HSE06 levels in VASP, 4 runs (97 to 102 atoms): 185 to 371 s each on 16 vCPUs (AMD EPYC, Intel Xeon).", "r²SCAN optical spectrum in VASP, 4 runs (97 to 102 atoms): 1,247 to 2,520 s each on 16 vCPUs (AMD EPYC)."]}